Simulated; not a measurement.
{"formula": "C5H11NO", "space_group": "P2_1/c", "property": "electric field gradients and quadrupole couplings", "method": {"name": "r²SCAN+rVV10", "program": "dft", "known_error": "In our tests on 74 crystals, 83 quadrupole couplings of various elements lay typically 10% from the measured ones, and within 25% four times in five, though small ones can be far off."}, "notes": ["The gradients are for atoms at rest. Vzz is the tensor's principal value of largest size. A coupling is the size of eQVzz/h, for the isotope's tabulated quadrupole moment Q (Stone, IAEA, INDC(NDS)-0833, 2021). A site's number counts its element's sites in the structure's order.", "Our tests had no ²H, and no ¹⁴N in a molecule. Where water or a CH₃, NH₃ or NH₄ group turns, a measured coupling is an average, and can be far smaller.", "The remaining notes are on the crystal's structure and ground state.", "In a crystal of molecules, the gap in r²SCAN+rVV10 was typically 35 to 45% narrower than by G₀W₀ in our tests."], "caution": "Some of these results are doubtful; see the notes after them.", "structure": {"cell": {"a": 10.807, "b": 5.643, "c": 9.674, "beta": 104.69}, "sites": [["C", "4e", 0.1023, 0.0159, 0.3433], ["C", "4e", 0.1428, 0.2033, 0.4591], ["C", "4e", 0.2466, 0.1321, 0.934], ["C", "4e", 0.2898, 0.5427, 0.5561], ["C", "4e", 0.3822, 0.7289, 0.5311], ["H", "4e", 0.0269, 0.5969, 0.8638], ["H", "4e", 0.0658, 0.0971, 0.2384], ["H", "4e", 0.0594, 0.1903, 0.9657], ["H", "4e", 0.1829, 0.5966, 0.8371], ["H", "4e", 0.177, 0.1171, 0.5634], ["H", "4e", 0.2105, 0.0355, 0.8336], ["H", "4e", 0.2069, 0.6365, 0.5759], ["H", "4e", 0.3287, 0.2358, 0.9214], ["H", "4e", 0.3334, 0.0504, 0.1561], ["H", "4e", 0.4058, 0.6372, 0.2335], ["H", "4e", 0.4856, 0.4849, 0.1215], ["O", "4e", 0.4119, 0.7561, 0.9151], ["N", "4e", 0.4274, 0.6197, 0.1375]], "relaxed_in": "r²SCAN+rVV10", "starting_structure": "a measured one from the Crystallography Open Database"}, "values": {"sites": {"C1": {"Vzz_1e21_V_per_m2": 0.48, "asymmetry": 0.32}, "C2": {"Vzz_1e21_V_per_m2": -0.33, "asymmetry": 0.32}, "C3": {"Vzz_1e21_V_per_m2": -0.58, "asymmetry": 0.99}, "C4": {"Vzz_1e21_V_per_m2": 0.54, "asymmetry": 0.39}, "C5": {"Vzz_1e21_V_per_m2": 4.09, "asymmetry": 0.39}, "H1": {"Vzz_1e21_V_per_m2": 2.85, "asymmetry": 0.02, "isotope": "2H", "quadrupole_coupling_size_MHz": 0.197, "highest_NQR_line_MHz": 0.149}, "H2": {"Vzz_1e21_V_per_m2": 2.83, "asymmetry": 0.03, "isotope": "2H", "quadrupole_coupling_size_MHz": 0.196, "highest_NQR_line_MHz": 0.148}, "H3": {"Vzz_1e21_V_per_m2": 2.72, "asymmetry": 0.02, "isotope": "2H", "quadrupole_coupling_size_MHz": 0.188, "highest_NQR_line_MHz": 0.142}, "H4": {"Vzz_1e21_V_per_m2": 2.77, "asymmetry": 0.02, "isotope": "2H", "quadrupole_coupling_size_MHz": 0.191, "highest_NQR_line_MHz": 0.145}, "H5": {"Vzz_1e21_V_per_m2": 2.72, "asymmetry": 0.02, "isotope": "2H", "quadrupole_coupling_size_MHz": 0.188, "highest_NQR_line_MHz": 0.142}, "H6": {"Vzz_1e21_V_per_m2": 2.74, "asymmetry": 0.02, "isotope": "2H", "quadrupole_coupling_size_MHz": 0.189, "highest_NQR_line_MHz": 0.143}, "H7": {"Vzz_1e21_V_per_m2": 2.7, "asymmetry": 0.04, "isotope": "2H", "quadrupole_coupling_size_MHz": 0.187, "highest_NQR_line_MHz": 0.142}, "H8": {"Vzz_1e21_V_per_m2": 2.72, "asymmetry": 0.02, "isotope": "2H", "quadrupole_coupling_size_MHz": 0.188, "highest_NQR_line_MHz": 0.142}, "H9": {"Vzz_1e21_V_per_m2": 2.71, "asymmetry": 0.05, "isotope": "2H", "quadrupole_coupling_size_MHz": 0.187, "highest_NQR_line_MHz": 0.142}, "H10": {"Vzz_1e21_V_per_m2": 3.15, "asymmetry": 0.17, "isotope": "2H", "quadrupole_coupling_size_MHz": 0.218, "highest_NQR_line_MHz": 0.173}, "H11": {"Vzz_1e21_V_per_m2": 2.93, "asymmetry": 0.18, "isotope": "2H", "quadrupole_coupling_size_MHz": 0.203, "highest_NQR_line_MHz": 0.161}, "O": {"Vzz_1e21_V_per_m2": -13.5, "asymmetry": 0.52, "isotope": "17O", "quadrupole_coupling_size_MHz": 8.38, "highest_NQR_line_MHz": 2.4}, "N": {"Vzz_1e21_V_per_m2": -5.85, "asymmetry": 0.35, "Vzz_axis": "at 89° to the line to its nearest atom, an H", "isotope": "14N", "quadrupole_coupling_size_MHz": 2.89, "highest_NQR_line_MHz": 2.42}}}, "ground_state": {"method": "r²SCAN+rVV10", "program": "dft", "energy_above_hull_meV_per_atom": 50, "magnetic_order": "none"}, "notes_on_the_results": {"notes": ["By Löwdin's projections, N's p orbital along the axis of Vzz holds 1.63 electrons, and the two across it 1.30 each on average. These counts move charge from anions to cations, so they compare only between sites with like neighbours, and to about 0.03 electron. In our tests such counts followed large changes of a gradient, but not always those of about 10%.", "Where the asymmetry is near 1, Vzz's sign and axis say little.", "The remaining notes are on the crystal's structure and ground state.", "Its volume ends 7% smaller than in the measured structure from which it began. The calculation leaves out thermal and zero-point expansion.", "Learned potentials relaxed some other structures of this formula and put them higher, and DFT didn't calculate them, so one may still be lower."]}, "run_times": {"this_property": ["r²SCAN+rVV10 single point with electric field gradients (72 atoms, 72 k-points): 24 s on 16 vCPUs (Intel Xeon).", "r²SCAN+rVV10 single point (72 atoms, 72 k-points): 14 s on 16 vCPUs (AMD EPYC).", "Together these used 10 vCPU-minutes."]}}